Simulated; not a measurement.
{"formula": "CaBPO5", "space_group": "P3_121", "property": "relaxed structure and formation energy", "method": {"name": "r²SCAN", "program": "dft", "known_error": "On oxides and halides in our tests, it missed measured formation enthalpies by 0.07 eV per atom and volumes by 1% on average. Its competing phases and elements may have used any of our builds. Put on one zero, their energies agreed within 0.13 meV per atom in nine of ten, but about one magnetic run in fifty ended in another state."}, "notes": ["The hull is built from a list of measured and predicted phases of these elements, in the same method. Most of those were relaxed by a learned potential and then loosely by DFT, which in a few left the potential's cell as it was.", "A label such as O1 counts that element's sites, in the structure's order.", "Our list of phases has no other structure of this formula, so none was compared.", "The gap in r²SCAN is typically 20 to 30% too narrow, by our tests."], "caution": "Some of these results are doubtful; see the notes after them.", "values": {"formation_energy_eV_per_atom": -2.872, "energy_above_hull_meV_per_atom": 0, "cohesive_energy_eV_per_atom": 6.1, "band_gap_eV": 6.22, "gap_is_direct": true, "least_direct_gap_eV": 6.22, "density_g_per_cm3": 3.16, "volume_Å3_per_atom": 10.64, "magnetic_order": "none", "dimensions_of_bonding": 3, "is_polar": false, "nearest_neighbours_Å": {"B–O": 1.42, "P–O": 1.5, "Ca–O": 2.32}, "neighbours": {"Ca": "10 O at 2.32 to 2.80 Å", "B": "4 O (2 at 1.42 and 2 at 1.52 Å)", "P": "4 O (2 at 1.50 and 2 at 1.58 Å)", "O1": "2 B at 1.42 Å (125° apart) and 2 Ca at 2.73 Å", "O2": "1 P at 1.50 Å and 2 Ca at 2.32 and 2.62 Å", "O3": "1 B at 1.52 Å, 1 P at 1.58 Å (B–O–P 125°) and 2 Ca at 2.57 and 2.80 Å"}, "lowest_mixture_of_other_formulas": [{"formula": "Ca2P2O7", "space_group": "P4_1", "share_of_atoms": 0.589, "formation_energy_eV_per_atom": -3.003}, {"formula": "CaB6O10", "space_group": "P2_1/c", "share_of_atoms": 0.304, "formation_energy_eV_per_atom": -2.732, "structure_is_from": "the Materials Project"}, {"formula": "BPO4", "space_group": "I-4", "share_of_atoms": 0.107, "formation_energy_eV_per_atom": -2.48, "structure_is_from": "the Materials Project"}], "energy_above_that_mixture_meV_per_atom": -7}, "measured": ["Measured: density 3.15 g/cm³ (trigonal, X-ray density).", "Measured: volume 10.65 Å³/atom (diffraction)."], "structure": {"cell": {"a": 6.623, "c": 6.723}, "sites": [["Ca", "3a", 0.3982, 0, "1/3"], ["B", "3a", 0.8977, 0, "1/3"], ["P", "3b", 0.4186, 0, "5/6"], ["O", "3b", 0.9521, 0, "5/6"], ["O", "6c", 0.1368, 0.6033, 0.3193], ["O", "6c", 0.158, 0.3502, 0.0403]], "relaxed_in": "r²SCAN", "before_relaxation": {"source": "a calculated one from the Materials Project", "space_group": "P3_121", "cell": {"a": 6.698, "c": 6.804}, "sites": [["Ca", "3a", 0.3979, 0, "1/3"], ["B", "3a", 0.8982, 0, "1/3"], ["P", "3b", 0.4176, 0, "5/6"], ["O", "3b", 0.9534, 0, "5/6"], ["O", "6c", 0.138, 0.6029, 0.3173], ["O", "6c", 0.1567, 0.349, 0.039]]}}, "notes_on_the_results": {"notes": ["A learned potential took the relaxation's first steps, and DFT finished it. Its relaxation looked for no distortion of lower symmetry, except any that an order of spins or orbitals brings. A separate calculation of its harmonic phonons, in the same method, gave an imaginary mode. That may mean that the crystal would distort at 0 K. These values are for the structure as given.", "Through its 10 O, Ca shares edges with 4 Ca, 4 B and 2 P, and corners with 2 Ca and 4 P. Through its 4 O, B shares edges with 4 Ca, and corners with 2 B (B–O–B 125°) and 2 P. Through its 4 O, P shares edges with 2 Ca, and corners with 4 Ca and 2 B.", "The formation energy is relative to fcc Ca, α-rhombohedral B, black P (measured enthalpies usually start from red P or else from white P, which lies higher) and O₂ molecules.", "The relaxed crystal is itself among the listed phases, one from the Materials Project, and the Materials Project or the COD lists a sample in its space group.", "No moments survive from a start with parallel spins.", "The band gap is direct, at Γ."]}, "run_times": {"relaxation_and_ground_state": ["r²SCAN single point, 2 runs (24 atoms): 16 s (48 k-points, spin-polarised) and 18 s (180 k-points) on 4 vCPUs (AMD EPYC).", "r²SCAN relaxation (24 atoms, 48 k-points, 5 steps): 8 s on 16 vCPUs (AMD EPYC).", "r²SCAN single point with band energies (24 atoms, 48 k-points, bands at 38 k-points): 10 s on 16 vCPUs (AMD EPYC).", "r²SCAN single point with band energies (24 atoms, 48 k-points, bands at 3 k-points): 14 s on 4 vCPUs (AMD EPYC).", "Together these used 8.0 vCPU-minutes."]}}